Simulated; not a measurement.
{"formula": "Y3SnN", "space_group": "Cmcm", "property": "orbital make-up of the electronic states", "method": {"name": "r²SCAN, with Löwdin's projections of the states", "program": "our DFT code", "known_error": "In our tests on 61 crystals, our DFT code and VASP agreed within 0.05 eV on a centre and 1 point on a share nine times in ten, but another choice of orbitals often changes a share by 10 to 60% of itself, and typically moves a centre by 0.1 eV, or by 0.3 for an early metal's d and 0.7 for a metal's p."}, "notes": ["Our DFT code projects the states on free atoms' orbitals, made orthogonal by Löwdin's method, and our own script averages over energy, so counts and shares are approximate.", "A shell's centre is the mean energy of the middle 80% of its filled states, over all its element's atoms, and its marks are the means around their 10% and 90% points. Its count includes its share of the bonds, so a formally empty shell has one too.", "What a shell has below the lowest energy that is counted, as in the 2s bands of N, O and F, is left out, so its count can be short.", "Energies are from the Fermi level, and states are counted down to −12 eV, or −17 for Sn 5s. A shell may have gaps between its marks, so its centre is a mean and needn't be a level. Weight in a distant band can pull a mark far out, and the centre too.", "Densities of states are of both spins, and are converged to about 5%, except beside narrow peaks and in dips. Those at the Fermi level are averaged over about 0.1 eV, so beside a steep edge they take in its tail.", "The rest of the states lies in shells that aren't named, such as most elements' outer s, or in no orbital, as between the atoms. Most metals' empty p shells aren't projected on, so their neighbours' counts and shares take in part of that weight.", "The d shell of Y is wide enough to take in part of the neighbours' states, so its weight in the filled states and at the Fermi level can be too high.", "These states are calculated without spin–orbit coupling, which would split Sn 5p."], "caution": "The crystal's structure or ground state is in some doubt; see the notes after the results.", "values": {"filled_shells": {"Y 4d": {"electrons_per_atom": 1.9, "centre_eV": -2.15, "lower_mark_eV": -5.1, "upper_mark_eV": -0.3}, "Sn 5s": {"electrons_per_atom": 1.4, "centre_eV": -7.73, "lower_mark_eV": -8.5, "upper_mark_eV": -5.7}, "Sn 5p": {"electrons_per_atom": 3.1, "centre_eV": -2.33, "lower_mark_eV": -3.9, "upper_mark_eV": -1.3}, "N 2p": {"electrons_per_atom": 4.1, "centre_eV": -3.73, "lower_mark_eV": -4.5, "upper_mark_eV": -2.7}}, "states_at_the_fermi_level_per_eV_per_atom": 0.55, "mean_states_per_eV_per_atom_in_ranges_from_the_fermi_level": {"−1.5 to 0 eV": 0.4, "−0.3 to 0 eV": 0.54, "0 to 0.3 eV": 0.57, "0 to 1.5 eV": 0.59}, "shares_at_the_fermi_level_percent": {"Y 4d": 85, "Sn 5p": 6, "N 2p": 2, "the rest": 7}, "states_at_the_fermi_level_per_eV_per_atom_of_its_element": {"Y 4d": 0.77, "Sn 5s": 0.014, "Sn 5p": 0.17, "N 2p": 0.046}}, "structure": {"cell": {"a": 3.666, "b": 12.78, "c": 9.675}, "sites": [["Y", "4c", 0, 0.042, 0.25], ["Y", "8f", 0, 0.3785, 0.0419], ["Sn", "4c", 0, 0.7465, 0.25], ["N", "4a", 0, 0, 0]], "relaxed_in": "r²SCAN", "starting_structure": "a calculated one from the Alexandria database"}, "ground_state": {"method": "r²SCAN", "program": "our DFT code", "energy_above_hull_meV_per_atom": 77, "magnetic_order": "antiferromagnetic"}, "notes_on_the_results": {"notes": ["Within 1.5 eV of the Fermi level the density of states, per eV and atom and averaged over about 0.1 eV, is highest (0.83) at −0.80 eV. It stays above half of that from −0.93 to −0.68 eV. Within 1.5 eV of the Fermi level it is lowest (0.13) at −1.45 eV.", "The remaining notes are on the crystal's structure and ground state.", "Another structure of this formula, one built by analogy with a form of Sm₃SnN, in space group Pm-3m, lies 33 meV per atom below the crystal.", "DFT often gives a metal weak moments that the real one lacks, so this one's may not be real."]}, "run_times": {"this_property": ["Our DFT code, r²SCAN single point with density of states, 2 runs (20 atoms, 120 k-points, 756-point k-mesh for the density of states, spin-polarised): 2.1 to 2.8 min each on 16 vCPUs (AMD EPYC)."]}}